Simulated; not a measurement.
{"formula": "PaO2F", "space_group": "P3m1", "property": "refractive index and optical absorption", "method": {"name": "r²SCAN with spin–orbit coupling, by independent particles, with the shift that would give HSE06's gap without the coupling, and without excitons, local fields or phonons", "program": "dft", "known_error": "In our tests it missed 15 measured gaps of compounds of Tl, Pb or Bi by 0.4 eV on average, mostly too low, and eight refractive indices were 4% too high."}, "notes": ["Each transition is smeared by 0.1 eV, which limits how well an onset is placed.", "r²SCAN misplaces the f levels of Pa, so the transitions from or to them are unreliable.", "The remaining notes are on the crystal's structure and ground state.", "Few compounds of Pa have been made, so a missing competing phase is likelier than usual.", "Where empty 5f levels set the gap, that in r²SCAN can be far narrower than a hybrid functional's, and we haven't tested it against measurement.", "With spin–orbit coupling a gap in r²SCAN is usually too narrow, so it needn't be nearer the real one than the gap without."], "values": {"refractive_index_at_long_wavelengths": 2.02, "electronic_permittivity": 4.07, "refractive_index_at_589_nm": 2.07, "refractive_index_at_589_nm_by_polarisation": {"across c": 2.0, "along c": 2.18}, "birefringence_at_long_wavelengths": 0.172, "birefringence_at_589_nm": 0.179, "abbe_number": 29, "onset_of_direct_absorption_at_1_per_μm_eV": 4.78, "onset_above_band_gap_eV": 0.43, "onset_of_direct_absorption_at_10_per_μm_eV": 5.0, "direct_absorption_at_589_nm_per_μm": 0, "efficiency_of_an_ideal_solar_cell_0.5_μm_thick_by_direct_absorption_percent": 0.0}, "structure": {"cell": {"a": 3.981, "c": 4.171}, "sites": [["Pa", "1a", 0, 0, 0], ["O", "1a", 0, 0, 0.4972], ["O", "1b", "1/3", "2/3", 0.0662], ["F", "1c", "2/3", "1/3", 0.853]], "relaxed_in": "r²SCAN", "starting_structure": "a calculated one from the Alexandria database"}, "ground_state": {"method": "r²SCAN", "program": "dft", "energy_above_hull_meV_per_atom": 58, "magnetic_order": "none"}, "notes_on_the_results": {"notes": ["Every transition is moved up by 1.51 eV, which without the coupling would make the least direct gap 5.12 eV, as in HSE06. The coupling narrows r²SCAN's least direct gap by 0.40 eV, to 3.21 eV, which the shift makes 4.72 eV. It narrows r²SCAN's band gap by 0.39 eV, and the same change turns the 4.75 eV in HSE06 into 4.36 eV.", "Some polarisation reaches 1 per μm at 4.75 eV, and at 4.88 eV all of them do, a spread of 0.13 eV. By axis, it is first reached at 4.75 eV across c and 4.88 eV along c.", "Up to 12 eV, the mean ε₂, smoothed by 0.1 eV, has peaks of 4.5 at 5.9 eV, 4.0 at 7.8 eV and 3.8 at 11.0 eV.", "Without the coupling, by the same functional and shift, absorption would reach 1 per μm at 5.12 eV, which is 0.37 eV above its band gap of 4.75 eV; the index at 589 nm would be 2.08; the Abbe number would be 28.9; a film's efficiency would be 0.0%.", "The remaining notes are on the crystal's structure and ground state.", "Another structure of this formula, one from our own calculations in space group P2_1/m, lies 58 meV per atom below the crystal."]}, "run_times": {"this_property": ["r²SCAN single point (4 atoms, 180 k-points): 3 s on 4 vCPUs (AMD EPYC).", "HSE06 single point with band energies (4 atoms, 5×5×5 k-mesh, bands at 7 k-points): 10 s on 16 vCPUs (AMD EPYC).", "r²SCAN+SOC single point with band energies (4 atoms, 180 k-points, with a search for the band edges over many further k-points): 6 s on 4 vCPUs (AMD EPYC).", "r²SCAN+SOC single point with independent-particle optics (4 atoms, 336 k-points, 72,576-point k-mesh for the optics, 50 empty bands): 21 min on 32 vCPUs (Intel Xeon).", "r²SCAN single point with independent-particle optics (4 atoms, 336 k-points, 72,576-point k-mesh for the optics, 41 bands): 64 s on 16 vCPUs (Intel Xeon).", "r²SCAN single point with independent-particle optics (4 atoms, 336 k-points, 41 bands, k·p interpolation between the k-points): 26 s on 4 vCPUs (Intel Xeon).", "Together these used 12 vCPU-hours."]}}